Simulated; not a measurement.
{"formula": "Zr2Co2Ga", "space_group": "Immm", "property": "Bader charges", "method": {"name": "r²SCAN, with Bader's analysis of the density", "program": "our DFT code", "known_error": "In our tests on over 100 crystals, our DFT code's and VASP's mean charges of an element differed by 0.01 e in the median, and by about 0.3 e at most, in perchlorates, where our DFT code's match a calculation with all the electrons."}, "notes": ["A Bader charge is not an oxidation state: in a salt it's usually smaller, and in an alloy it also counts how the atoms share the space.", "Our own script averages the atoms' charges, and gives any maximum of the density on a bond between two like atoms of a non-metal or metalloid to those atoms.", "Electrons between the atoms, as in an electride, count as an atom's unless the density has a maximum there.", "The remaining notes are on the crystal's structure and ground state.", "r²SCAN puts the magnetic metals Cr, Fe and Co too low in energy beside many of their compounds, so one that has been made can seem unstable, most of all where that element is among its competing phases.", "r²SCAN can give a metal moments that are too large, or that the real one lacks, and can choose the wrong order."], "caution": "The crystal's structure or ground state is in some doubt; see the notes after the results.", "values": {"mean_charges_e": {"Zr": 1.41, "Co": -1.13, "Ga": -0.56}, "mean_basin_volumes_Å3": {"Zr": 14.8, "Co": 16.6, "Ga": 17.2}}, "structure": {"cell": {"a": 4.052, "b": 5.136, "c": 7.68}, "sites": [["Zr", "4i", 0, 0, 0.2919], ["Co", "4g", 0, 0.2823, 0], ["Ga", "2b", 0, 0.5, 0.5]], "relaxed_in": "r²SCAN", "starting_structure": "a calculated one from the Alexandria database"}, "ground_state": {"method": "r²SCAN", "program": "our DFT code", "energy_above_hull_meV_per_atom": 52, "magnetic_order": "ferromagnetic"}, "notes_on_the_results": {"notes": ["The remaining notes are on the crystal's structure and ground state.", "Learned potentials relaxed some other structures of this formula and put them higher, and DFT didn't calculate them, so one may still be lower."]}, "run_times": {"this_property": ["Our DFT code, r²SCAN single point with Bader charges (5 atoms, 1,440 k-points, spin-polarised): 85 s on 4 vCPUs (AMD EPYC)."]}}